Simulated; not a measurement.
{"formula": "ReBe2", "space_group": "P6_3/mmc", "property": "relaxed structure and formation energy", "method": {"name": "r²SCAN", "program": "our DFT code", "known_error": "On alloys and other crystals with few anions or none in our tests, it missed measured formation enthalpies by 0.05 eV per atom and volumes by 1.5% on average. Its competing phases and elements may have used one too. Put on one zero, their energies agreed within 0.13 meV per atom in nine of ten, but about one magnetic run in fifty ended in another state."}, "notes": ["A learned potential took the relaxation's first steps, and DFT finished it. No distortion of lower symmetry was looked for, except any that an order of spins or orbitals brings, so the crystal may be unstable against one.", "The values with spin–orbit coupling rest on a further run, with no atom moved. All the others leave it out. In our tests on six compounds, our DFT code and VASP differed by 0.01 eV per atom on average in the coupling's effect on the formation energy.", "The hull is built from a list of measured and predicted phases of these elements, in the same method. Most of those were relaxed by a learned potential and then loosely by DFT, which in a few left the potential's cell as it was.", "In our tests the cohesive energies of 22 transition metals missed by 0.4 eV per atom on average, and a compound carries its elements' errors in proportion.", "The states at the Fermi level are averaged over about 0.1 eV.", "A label such as Be1 counts that element's sites, in the structure's order.", "The formation energy is relative to hcp Re and hcp Be.", "Our list of phases has no other structure of this formula, so none was compared."], "values": {"formation_energy_eV_per_atom": -0.408, "energy_above_hull_meV_per_atom": 0, "cohesive_energy_eV_per_atom": 5.45, "band_gap_eV": 0.0, "states_at_fermi_level_per_eV_per_atom": 0.33, "unenhanced_sommerfeld_coefficient_mJ_per_K2_per_mol_of_atoms": 0.77, "density_g_per_cm3": 11.61, "volume_Å3_per_atom": 9.74, "magnetic_order": "none", "formation_energy_with_spin_orbit_eV_per_atom": -0.394, "band_gap_with_spin_orbit_eV": 0.0, "states_at_fermi_level_with_spin_orbit_per_eV_per_atom": 0.33, "dimensions_of_bonding": 3, "is_polar": false, "nearest_neighbours_Å": {"Be–Be": 2.15, "Re–Be": 2.54}, "neighbours": {"Re": "12 Be (3 at 2.54 and 9 at 2.55 Å) and 4 Re at 2.67 Å", "Be1": "6 Be at 2.19 Å and 6 Re at 2.55 Å [icosahedron]", "Be2": "6 Be (2 at 2.15, 2 at 2.19 and 2 at 2.21 Å) and 6 Re (2 at 2.54 and 4 at 2.55 Å) [icosahedron]"}, "lowest_mixture_of_other_formulas": [{"formula": "ReBe3", "space_group": "Pm-3m", "share_of_atoms": 0.8, "formation_energy_eV_per_atom": -0.175, "structure_is_by_analogy": true}, {"formula": "Re2Be", "space_group": "I4/mcm", "share_of_atoms": 0.2, "formation_energy_eV_per_atom": -0.299, "structure_is_from": "Alexandria"}], "energy_above_that_mixture_meV_per_atom": -208}, "measured": ["Measured: density 11.632 g/cm³ (X-ray density)."], "structure": {"cell": {"a": 4.355, "c": 7.112}, "sites": [["Re", "4f", "1/3", "2/3", 0.0621], ["Be", "2a", 0, 0, 0], ["Be", "6h", 0.831, 0.662, 0.25]], "relaxed_in": "r²SCAN", "before_relaxation": {"source": "a calculated one from the Materials Project", "space_group": "P6_3/mmc", "cell": {"a": 4.362, "c": 7.123}, "sites": [["Re", "4f", "1/3", "2/3", 0.0612], ["Be", "2a", 0, 0, 0], ["Be", "6h", 0.831, 0.662, 0.25]]}}, "notes_on_the_results": {"notes": ["The relaxed crystal is itself among the listed phases, one from the Materials Project, and the Materials Project or the COD lists a sample in its space group.", "No lower state came from starting with parallel spins."]}, "run_times": {"relaxation_and_ground_state": ["Our DFT code, r²SCAN single point, 5 runs (12 atoms): from 5 s (320 k-points, light settings) to 11 s (320 k-points, spin-polarised, light settings) on 4 vCPUs (AMD EPYC), summing to 42 s.", "Our DFT code, r²SCAN relaxation, 2 runs (12 atoms): 6 s (1,008 k-points, 4 steps) and 8 s (486 k-points, 5 steps) on 16 vCPUs (AMD EPYC).", "Our DFT code, r²SCAN single point with band energies (12 atoms, 486 k-points, bands at 155 k-points): 5 s on 16 vCPUs (AMD EPYC).", "Our DFT code, r²SCAN single point with density of states (12 atoms, 196 k-points, 1,568-point k-mesh for the density of states): 13 s on 4 vCPUs (AMD EPYC).", "Our DFT code, r²SCAN+SOC single point with density of states (12 atoms, 196 k-points, 1,568-point k-mesh for the density of states): 11 s on 16 vCPUs (AMD EPYC).", "Together these used 12 vCPU-minutes."]}}